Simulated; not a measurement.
{"film": "amorphous InGaZnO₄", "defect": "an added O₂ molecule", "series": "O₂ molecules in amorphous InGaZnO₄, from site to site", "method": "Plane-wave PAW DFT in our DFT code, at the one k-point (¼, ¼, ¼) and at the film's own fixed lattice. r²SCAN found the structures, with the middle of a smooth cutoff at 330 eV in the searches and then at 540 eV. HSE06, DD-PBE0 and HISS are single points at those structures, at 510 eV. DD-PBE0 has 1/ε∞ = 0.276 of exact exchange, by the film's calculated ε∞, and HISS is a double range-separated hybrid. An even number of electrons was relaxed without spin, and then tested for a lower magnetic state in r²SCAN, but not in the hybrids. \"HSE06, relaxed\" is no single point, but has each structure converged again in HSE06. At each charge DFT relaxed starting structures about the site. Where a first round of those gave a form of the wanted sort, with an even number of electrons, a learned potential proposed more. The lowest form of that sort was taken, which needn't be the lowest in the cell. Where hops were searched, it then settled, step by step, into any lower minimum that it reaches with its charge kept, either over less than 0.2 eV or, if that minimum is no hop away, by a way no higher than its lowest hop. The film wasn't annealed about it. The two added O stay bonded: as a molecule at 0, a superoxide at −1 and a peroxide at −2. Unlike other even forms, the molecule was relaxed with spin, as a triplet, and has to keep at least 1.4 of its spin of 2 on its own atoms. Two separate added O may lie lower, and so may the charge −4, as two oxide ions. The first starts lay within about 3.5 Å of the chosen O, and were followed wherever they relaxed to. No dispersion correction was added, which would lower a molecule's energy in the film. Its turning and rattling are treated as harmonic vibrations, which is crude in a wide void. A formation energy has the Fermi level at the same method's conduction edge, counts O from ½O₂ at rest, and has Kumagai and Oba's correction for a charge's images. A level (q/q′) is the Fermi level at which those charges' lowest forms tie. Unless they say otherwise, levels are counted from the same method's conduction edge in the perfect cell, with its atoms at rest, so a positive one is in the band. The valence edge is that cell's highest filled level, and a level under it means that the holes would rather be in the band. Two charges' forms may lie at different places, and what is calculated from both then includes the energy of that move. The edges are from a 2×2×2 mesh through Γ. Electrons that spread over more than a quarter of the atoms are the band's, and give no value. Atoms' charges and spins, lengths and harmonic wavenumbers are r²SCAN's, the last with all but the defect's own atoms held. A free energy adds the ideal gases, those atoms' modes and an O₂'s spin states, less the chosen O's three modes for each O of the film that those atoms include or replace, and no other change in the film's vibrations or edges. To see whether the glass itself had relaxed, each of r²SCAN's forms was undone and relaxed, which can miss a gain. A form one hop away wasn't, and may include one. It's the end of a hop that was recorded, and others may end lower. In, Ga and Zn count as bonded to O, F or N within 2.65, 2.35 and 2.5 Å, and to Cl within 0.35 more. Two anions are bonded within 2.1 Å, or 2.3 with Cl. A metal's count of O leaves out an added O₂. Its bond to O is broken or made if it passes that length by 0.15 Å on both sides. Coordinates are in Å from the middle of the defect's anions, or from the O that has most of a lone hole, as are a form's distances to the chosen site and to other forms. The film's change leaves out any atom that is added or taken out, with its bonds.", "film's_making": "The film is modelled by 8 cubic, periodic and stoichiometric cells of 168 atoms, with no surface and no hydrogen of their own. A learned potential cooled each from a melt, at 10 K/ps from 1,900 to 700 K, at no pressure. r²SCAN relaxed the cells to zero pressure, though a cube keeps a shear stress of about 1 GPa, and aged them: it put a vacancy (neutral, and +2) or a proton at each O, or a hydride beside each metal atom, relaxed, undid that and relaxed again, and kept any form that was over 0.04 eV lower with no O–O or metal–metal bond. A wider search can still find lower ones. A sputtered or ALD film isn't made so, and its structure may differ.", "known_errors": "At 30 sites of ten such defects in three compositions, r²SCAN's search was repeated with up to twice the starts and other random shakes. Of their 55 forms, 51 kept their energy within 0.05 eV. The other four differed by 0.3 to 0.5 eV (20 to 35% of r²SCAN's mean gap), two each way, so a search can miss a lower form. In cells four times as large, relaxed again in r²SCAN at the lower cutoff and with no new search, 55 formation energies moved by 0.13 eV, and 39 levels by 0.12 (root mean squares; both about 9% of that gap). Those of charged added O, of two holes and of two trapped electrons moved by up to 0.5. At the same structures, 16 r²SCAN levels differed in VASP by 0.04 eV, and 47 formation energies by 0.08 (root mean squares; 3 and 6% of that gap). From each method's conduction edge, 27 two-electron levels of added O, and of N, F or Cl in an O's place, lay on average 0.60 eV higher in r²SCAN than in the RPA with G₀W₀'s edge, and 0.42 higher in HSE06 (20 and 14% of G₀W₀'s gap). DD-PBE0's and HISS's differed from the RPA's by 2 and 4% of it (root mean squares).", "lab_check": "No energy or level of this defect in an amorphous film was compared with a measurement, so those and their trends with composition are unchecked. We found no sound measured energy of a peroxide of In, Ga or Zn. In crystals, the enthalpies of making Li₂O₂, SrO₂ and BaO₂ from their metals' oxides and O₂ were compared with measured ones, at 298 K and with r²SCAN's harmonic modes. HSE06's were too high by 0.29 eV for each added O (a root mean square; 49% of their size), which misses our bar of 0.2 eV, DD-PBE0's by 49%, HISS's by 41% and r²SCAN's by 27%. HSE06's changes between metals were off by 17% of the measured changes, within our bar of 50%. HSE06's gap of amorphous InGaZnO₄ is 21% under measured ones, and DD-PBE0's and HISS's are 8 to 9% over.", "cell": {"atoms": "In24 Ga24 Zn24 O96", "side_Å": 12.92, "film's_density_g/cm³": 5.84}, "site": "cell 8, site 85, an O that was chosen beside its cell's widest void", "cell's_gap_eV": {"r²SCAN": 1.45, "HSE06": 2.57, "DD-PBE0": 3.51, "HISS": 3.45, "HSE06, relaxed": 2.63}, "calculated_static_permittivity_in_the_correction": 13.1, "charges": [{"charge": "0", "starting_structures": "28, of which 1 shared their charge with a band, or had another spin on the molecule", "it_is": "a triplet O₂ molecule", "bonds": ["O–O at 1.214 Å"], "its_anions": [{"atom": "O", "its_metals_(and_how_many_O_each_has)": "none", "Bader_charge_e": -0.03, "spin": 0.95}, {"atom": "O", "its_metals_(and_how_many_O_each_has)": "Zn at 2.46 Å (3 O)", "Bader_charge_e": -0.1, "spin": 0.85}], "from_the_chosen_site_Å": 2.17, "film's_change": {"furthest_move": "Zn by 0.76 Å", "move_over_0.5_Å": "1 Zn and 1 O", "bonds_broken": "1 Zn–O", "bonds_made": "1 In–O and 1 Zn–O"}, "its_own_atoms'_wavenumbers_cm⁻¹": [1516, 207, 198, 183, 128, 98], "formation_energy_eV": {"r²SCAN": 0.79, "HSE06": 1.3, "DD-PBE0": 1.29, "HISS": 1.26, "HSE06, relaxed": 1.29}, "to_add_for_a_free_energy_eV": {"against": "0.2 bar of O₂", "100 °C": 0.64}}, {"charge": "−1", "starting_structures": "14, of which 1 shared their charge with a band, or had another spin on the molecule", "it_is": "a superoxide ion", "bonds": ["O–O at 1.329 Å"], "its_anions": [{"atom": "O", "its_metals_(and_how_many_O_each_has)": "In at 2.50 Å (5 O)", "Bader_charge_e": -0.33, "spin": 0.56}, {"atom": "O", "its_metals_(and_how_many_O_each_has)": "Zn at 2.12 Å (3 O), Zn at 2.13 Å (4 O)", "Bader_charge_e": -0.47, "spin": 0.39}], "from_the_chosen_site_Å": 2.98, "film's_change": {"furthest_move": "O by 2.21 Å", "move_over_0.5_Å": "2 O and 1 Ga", "bonds_broken": "1 Zn–O", "bonds_made": "1 In–O, 1 Ga–O and 1 Zn–O"}, "its_own_atoms'_wavenumbers_cm⁻¹": [1165, 404, 233, 177, 148, 126], "highest_filled_Kohn–Sham_level,_where_it's_over_the_valence_edge_and_lies_at_the_defect,_from_the_conduction_edge_eV": {"r²SCAN": -0.72, "HSE06": -1.95, "DD-PBE0": -2.92, "HISS": -3.0, "HSE06, relaxed": -1.8}, "formation_energy_eV": {"r²SCAN": -0.16, "HSE06": 0.04, "DD-PBE0": -0.4, "HISS": -0.51, "HSE06, relaxed": 0.0}, "of_which_the_images'_correction_in_r²SCAN_eV": 0.04, "to_add_for_a_free_energy_eV": {"against": "0.2 bar of O₂", "100 °C": 0.67}}, {"charge": "−2", "starting_structures": "49", "it_is": "a peroxide ion", "bonds": ["O–O at 1.509 Å"], "its_anions": [{"atom": "O", "its_metals_(and_how_many_O_each_has)": "In at 2.18 Å (5 O)", "Bader_charge_e": -0.71}, {"atom": "O", "its_metals_(and_how_many_O_each_has)": "Zn at 2.00 Å (3 O), Zn at 2.05 Å (3 O), Ga at 2.17 Å (4 O)", "Bader_charge_e": -0.76}], "from_the_chosen_site_Å": 3.56, "film's_change": {"furthest_move": "O by 1.67 Å", "move_over_0.5_Å": "4 O and 2 Zn", "bonds_broken": "2 Zn–O", "bonds_made": "1 Zn–O"}, "atoms_within_3.5_Å_xyz": "O 0.15 -0.73 -0.14; O -0.15 0.73 0.14; Zn 1.63 1.14 0.96; Zn -1.58 0.26 1.54; Ga -1.75 1.11 -1.27; In -0.22 -1.47 -2.16; O -2.73 0.17 0.01; O -0.74 0.53 -2.66; O 2.27 -0.17 2.19; O 3.01 1.39 -0.36; Ga -0.71 -3.23 0.56; O 0.02 -3.24 -1.10; Ga 1.69 -1.90 2.31; O 0.07 -2.70 2.13", "its_own_atoms'_wavenumbers_cm⁻¹": [825, 476, 400, 343, 195, 176], "highest_filled_Kohn–Sham_level,_where_it's_over_the_valence_edge_and_lies_at_the_defect,_from_the_conduction_edge_eV": {"r²SCAN": -0.62, "HSE06": -1.8, "DD-PBE0": -2.77, "HISS": -2.83, "HSE06, relaxed": -1.69}, "formation_energy_eV": {"r²SCAN": -0.26, "HSE06": -0.24, "DD-PBE0": -1.07, "HISS": -1.19, "HSE06, relaxed": -0.32}, "of_which_the_images'_correction_in_r²SCAN_eV": 0.35, "to_add_for_a_free_energy_eV": {"against": "0.2 bar of O₂"}}], "between_the_charges'_forms_in_r²SCAN_Å": {"0 and −1": 2.0, "0 and −2": 2.4, "−1 and −2": 0.7}, "levels_from_the_conduction_edge_eV": {"(0/−2)": {"r²SCAN": -0.52, "HSE06": -0.77, "DD-PBE0": -1.18, "HISS": -1.22, "HSE06, relaxed": -0.81}, "(0/−1)": {"r²SCAN": -0.95, "HSE06": -1.26, "DD-PBE0": -1.69, "HISS": -1.77, "HSE06, relaxed": -1.29}, "(−1/−2)": {"r²SCAN": -0.1, "HSE06": -0.28, "DD-PBE0": -0.67, "HISS": -0.68, "HSE06, relaxed": -0.32}}, "correlation_energy_U,_the_second_electron's_level_less_the_first's_eV": {"r²SCAN": 0.85, "HSE06": 0.99, "DD-PBE0": 1.02, "HISS": 1.09, "HSE06, relaxed": 0.97}, "stablest_of_these_charges_at_the_conduction_edge,_before_any_hop": {"r²SCAN": "−2", "HSE06": "−2", "DD-PBE0": "−2", "HISS": "−2", "HSE06, relaxed": "−2"}, "those_methods_agree_on_it": true, "note_on_the_runs": "A run of rough relaxations has up to four, with the time of all and the steps of the longest.", "run_times": ["rough r²SCAN relaxations of a search, in our DFT code, 8 runs (168 to 170 atoms): 45 to 3,150 s each on 8 vCPUs (AMD EPYC, Intel Xeon).", "rough r²SCAN relaxations of a search, in our DFT code, 32 runs (168 to 170 atoms): 94 to 2,046 s each on 4 vCPUs (AMD EPYC, Intel Xeon).", "relaxations with a learned potential, and not DFT, 2 runs (170 atoms): 7 to 10 s each on one shared H100.", "r²SCAN relaxation and single point, in our DFT code (170 atoms): 1,031 s on 16 vCPUs (Intel Xeon).", "single points in HSE06, DD-PBE0, HISS, with the search for lower states, in our DFT code, 3 runs (170 atoms): 41 to 265 s each on one H100.", "HSE06 relaxation and single point, in our DFT code, 3 runs (170 atoms): 28 to 94 s each on one H100.", "r²SCAN force constants by finite differences, in our DFT code, 4 runs (168 to 170 atoms): 452 to 2,038 s each on 8 vCPUs (Intel Xeon).", "r²SCAN relaxation and single point, in our DFT code, 2 runs (170 atoms): 269 to 1,009 s each on 8 vCPUs (AMD EPYC, Intel Xeon).", "the molecule O₂ in each method, in our DFT code (2 atoms): 231 s on 8 vCPUs (AMD EPYC).", "r²SCAN relaxation and single point, in our DFT code (168 atoms): 18 s on one H100.", "single points in HSE06, DD-PBE0, HISS, with the search for lower states, in our DFT code (168 atoms): 57 s on one H200.", "HSE06 relaxation and single point, in our DFT code (168 atoms): 29 s on one H200.", "single points in r²SCAN, HSE06, DD-PBE0, HISS, with the search for lower states, in our DFT code (168 atoms): 133 s on one H100.", "single points in HSE06, with the search for lower states, in our DFT code (168 atoms): 36 s on one H200."]}